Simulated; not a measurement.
{"material": "amorphous SiO₂/largely crystalline HfO₂ with an oxide layer of 75% Sr and 25% Te", "family": "dipole layers between amorphous silica and largely crystalline hafnia", "design": {"dopant": "Te", "codopant": "Sr", "share": 75}, "added_cations_1e14_per_cm2": {"Sr": 5.44, "Te": 1.81}, "method": "Learned potentials made this structure. NEP89 quenched the two films, and PET-MAD relaxed them, and then, with every mass set to 25 u, melted the middle of the stack at 5000 K, held it at 3200 K for 4.5 ps, cooled it to 1400 K in 9 ps and then to 100 K, and relaxed it. r²SCAN at 500 eV (PAW, Γ point, dipole correction) then relaxed it for up to 12 steps, towards 0.12 eV/Å. Atoms tagged 0 stayed where the potentials put them, and those tagged 2 moved as one body. The undoped stacks' and crystalline oxides' values were calculated beforehand in the DFT code, with the same PAW files. A threshold shift is the vacuum step of a blank, which is the same stack with a layer of HfO₂, less this stack's.", "check_against_measurements": "This method missed its check: for six elements, differences between mean shifts were 0.32 V off, where 0.25 was allowed and predicting no change gives 0.44. That supports a large change's direction, and not its size. The other quantities are unchecked. Measured with Sr alone, in other stacks: the most negative of five caps of unknown dose (Kirsch et al., Applied Physics Letters, 2008), whose shifts were 0.25 to 0.6 V in size (Sivasubramani et al., VLSI Symposium 2007). No measured shift was compared for Te.", "limits": "There is no silicon channel, gate metal or fixed charge, and the layer was put at the interface by hand. The potentials have no explicit long-range electrostatics. PET-MAD's energies favour large dipoles more than r²SCAN's do, so it probably exaggerates differences between layers. The slab's free faces can set its gap. The melt's height is fixed by an assumed volume for each oxide, which the added thickness mostly repeats.", "note": "This is one small glass. Its step scatters from glass to glass by 0.6 to 1.2 V, depending on the layer, so only the mean of many is a prediction. A state's shares are as the DFT code divides it among the atoms, and another division would give other shares.", "zero_of_the_shifts": "The blank only adds HfO₂ to HfO₂, which should shift nothing, yet its vacuum step lies 0.26 ± 0.05 V from that of the stack with no layer, for an unknown cause. So the zero of these shifts is unsure by about that much, and those from the blank were mostly more negative than the measured ones.", "threshold_shift_of_all_cells_V": {"mean": -1.175, "standard_error": 0.09, "cells": 128, "mean_from_the_stack_with_no_layer": -0.911}, "r2SCAN": {"vacuum_step_hafnia_less_silica_eV": -1.794, "slab_gap_eV": 3.861, "highest_filled_state_shares": {"Si": 0.04, "O": 0.94, "Hf": 0.0, "Sr": 0.02, "Te": 0.0}, "lowest_empty_state_shares": {"Si": 0.0, "O": 0.38, "Hf": 0.61, "Sr": 0.0, "Te": 0.01}, "threshold_shift_V": -0.059, "largest_force_left_eV_per_angstrom": 0.056, "dopants": {"Sr": {"effective_coordination_number": 5.56, "oxygen_bond_angstrom": 2.573, "share_of_its_oxygens_on_Si": 0.45, "share_of_its_oxygens_on_Hf": 0.64}, "Te": {"effective_coordination_number": 3.58, "oxygen_bond_angstrom": 1.955, "share_of_its_oxygens_on_Si": 0.25, "share_of_its_oxygens_on_Hf": 0.62}}, "Si_O_Si_bridges": 41, "oxygens_on_one_Si": 14, "O_O_bonds": 0}, "structure_from_the_learned_potentials": {"cell_angstrom": [10.5, 10.5, 29.0], "elements": "Si Si Si O O O O O Si O O O O O O O O O Si O Si O O O Si O O O O O Si O Si O O Si Si O Si Si Si O O O Si O O O Si O O Si O Si Si O O O O O O O O Si O O O Si Si O Si Si Hf O O Hf Hf O Hf O O O O O O Hf O Hf O Hf Hf O O Hf Hf O O O O Hf O O Hf O O O O Hf Hf Hf O Hf O O O O O Hf O O O O O Hf O Hf Hf O Hf O O O Hf O Hf O O O O O Hf O O O O Sr O Te O O Sr Te O O Sr Sr O O O O Sr Sr", "tags": "101000110010010110110100101010110101100011110110011011010001100101011000122122212221121222221212122211121121112211112121112121221111222221211121111111111111111111", "positions_angstrom": [[5.183, 8.498, 11.028], [5.356, 6.507, 5.689], [5.433, 1.773, 9.078], [4.18, 5.397, 5.528], [1.628, 4.806, 5.456], [1.114, 8.47, 7.623], [5.344, 4.524, 12.48], [2.025, 6.758, 12.414], [8.049, 5.33, 5.901], [6.78, 2.412, 8.354], [10.091, 9.889, 15.644], [6.089, 2.103, 5.837], [2.906, 4.525, 7.752], [4.401, 2.61, 10.038], [0.042, 10.028, 5.824], [7.933, 3.284, 11.11], [5.151, 7.08, 11.872], [6.75, 5.894, 5.096], [2.976, 5.586, 9.03], [6.528, 9.236, 11.724], [1.043, 8.726, 6.031], [5.618, 8.051, 9.52], [2.514, 9.02, 5.472], [9.442, 9.755, 8.157], [0.627, 0.989, 9.35], [4.476, 9.098, 7.375], [3.92, 9.395, 11.063], [7.927, 3.803, 6.409], [0.539, 0.523, 13.288], [8.487, 1.21, 6.606], [8.272, 4.818, 10.71], [2.256, 3.681, 11.484], [0.017, 8.71, 8.781], [8.938, 4.813, 9.245], [3.513, 2.834, 5.815], [3.028, 2.398, 10.9], [9.058, 2.118, 11.379], [0.571, 7.324, 5.37], [4.574, 1.642, 6.188], [4.758, 7.742, 8.209], [4.264, 1.077, 13.486], [9.826, 1.62, 10.059], [6.116, 0.727, 10.13], [3.298, 1.508, 12.234], [0.358, 5.767, 5.809], [1.121, 8.074, 14.474], [1.999, 1.578, 9.926], [5.62, 6.753, 7.272], [9.351, 6.058, 8.335], [1.6, 5.662, 9.883], [6.896, 5.666, 10.735], [4.083, 9.208, 5.794], [4.265, 5.324, 10.033], [1.762, 6.614, 14.023], [9.804, 0.37, 7.028], [9.74, 7.378, 9.24], [4.896, 7.964, 5.07], [0.142, 5.61, 7.43], [4.504, 1.344, 7.793], [8.152, 0.885, 11.922], [9.303, 8.593, 13.252], [0.369, 1.413, 7.733], [4.37, 0.25, 5.37], [5.296, 5.532, 11.279], [9.456, 5.36, 5.074], [0.718, 9.829, 9.804], [3.315, 7.041, 8.375], [10.051, 8.6, 14.617], [6.636, 0.368, 11.627], [8.207, 6.273, 7.221], [3.06, 4.377, 6.129], [7.349, 2.369, 6.818], [4.249, 6.662, 16.556], [9.866, 5.12, 23.874], [6.369, 7.927, 23.929], [8.038, 10.368, 19.75], [1.119, 9.078, 23.498], [9.868, 10.37, 23.875], [8.116, 3.827, 23.503], [6.794, 8.805, 19.917], [1.118, 7.608, 22.108], [1.116, 5.084, 21.916], [2.866, 5.12, 23.87], [9.387, 7.534, 15.747], [10.112, 2.924, 12.31], [2.868, 1.244, 22.4], [2.367, 9.032, 19.802], [8.119, 9.077, 23.503], [6.364, 2.677, 23.93], [6.366, 1.241, 22.405], [1.117, 3.828, 23.498], [8.115, 2.356, 22.116], [8.005, 5.331, 15.002], [2.868, 6.494, 22.4], [7.922, 7.072, 19.572], [4.626, 10.333, 21.917], [0.873, 0.095, 17.837], [2.868, 7.93, 23.925], [4.623, 5.084, 21.918], [4.618, 3.828, 23.5], [2.807, 1.337, 20.184], [4.09, 2.178, 17.467], [1.08, 7.388, 19.722], [8.118, 7.607, 22.114], [5.246, 4.558, 15.911], [8.149, 8.105, 17.856], [8.116, 5.081, 21.92], [0.949, 5.151, 11.717], [7.587, 6.603, 16.407], [4.326, 8.64, 19.162], [4.62, 7.608, 22.112], [9.865, 1.242, 22.403], [5.913, 7.321, 15.717], [9.762, 3.039, 17.782], [10.104, 9.054, 19.641], [2.959, 6.358, 15.062], [8.116, 10.332, 21.92], [10.057, 1.449, 16.763], [6.367, 5.118, 23.877], [9.793, 1.122, 20.291], [7.915, 5.582, 18.129], [3.555, 5.023, 17.782], [1.116, 10.333, 21.916], [1.08, 0.196, 19.807], [9.87, 7.929, 23.926], [4.62, 5.342, 19.634], [4.621, 9.078, 23.501], [1.115, 2.357, 22.109], [9.929, 8.9, 17.446], [0.674, 7.331, 17.842], [6.399, 6.068, 20.388], [9.793, 6.499, 20.263], [6.369, 6.491, 22.404], [4.618, 2.358, 22.11], [9.866, 6.493, 22.402], [6.368, 10.368, 23.879], [2.869, 10.37, 23.868], [5.794, 1.075, 12.843], [2.865, 2.68, 23.924], [5.405, 3.553, 19.449], [4.655, 1.694, 19.393], [2.926, 6.475, 20.192], [9.868, 2.679, 23.927], [8.688, 0.234, 17.868], [9.563, 2.432, 14.973], [10.17, 4.794, 16.092], [1.38, 1.776, 15.857], [0.737, 2.218, 13.93], [6.599, 1.244, 20.155], [0.769, 5.322, 13.946], [1.953, 9.413, 12.224], [3.683, 3.562, 16.217], [3.671, 10.231, 14.07], [9.381, 5.535, 11.661], [8.159, 3.562, 19.659], [6.65, 3.431, 14.057], [4.421, 2.202, 14.698], [3.474, 8.322, 17.378], [4.774, 10.394, 18.521], [5.226, 6.914, 18.452], [3.07, 0.022, 16.351], [7.595, 7.092, 12.904]]}, "structure_after_r2SCAN": {"cell_angstrom": [10.5, 10.5, 29.0], "elements": "Si Si Si O O O O O Si O O O O O O O O O Si O Si O O O Si O O O O O Si O Si O O Si Si O Si Si Si O O O Si O O O Si O O Si O Si Si O O O O O O O O Si O O O Si Si O Si Si Hf O O Hf Hf O Hf O O O O O O Hf O Hf O Hf Hf O O Hf Hf O O O O Hf O O Hf O O O O Hf Hf Hf O Hf O O O O O Hf O O O O O Hf O Hf Hf O Hf O O O Hf O Hf O O O O O Hf O O O O Sr O Te O O Sr Te O O Sr Sr O O O O Sr Sr", "tags": "101000110010010110110100101010110101100011110110011011010001100101011000122122212221121222221212122211121121112211112121112121221111222221211121111111111111111111", "positions_angstrom": [[5.215, 8.4, 11.014], [5.356, 6.507, 5.689], [5.458, 1.727, 9.068], [4.18, 5.397, 5.528], [1.628, 4.806, 5.456], [1.114, 8.47, 7.623], [5.328, 4.433, 12.467], [2.016, 6.586, 12.399], [8.049, 5.33, 5.901], [6.78, 2.412, 8.354], [10.027, 9.572, 15.541], [6.089, 2.103, 5.837], [2.906, 4.525, 7.752], [4.461, 2.532, 10.087], [0.042, 10.028, 5.824], [7.948, 3.176, 11.061], [5.169, 6.989, 11.86], [6.75, 5.894, 5.096], [2.968, 5.574, 9.024], [6.582, 9.118, 11.677], [1.043, 8.726, 6.031], [5.653, 7.99, 9.504], [2.514, 9.02, 5.472], [9.442, 9.755, 8.157], [0.665, 0.964, 9.326], [4.476, 9.098, 7.375], [3.96, 9.312, 11.037], [7.927, 3.803, 6.409], [0.569, 0.307, 13.177], [8.487, 1.21, 6.606], [8.261, 4.72, 10.667], [2.275, 3.574, 11.491], [0.017, 8.71, 8.781], [8.939, 4.785, 9.214], [3.513, 2.834, 5.815], [3.06, 2.304, 10.897], [9.076, 2.024, 11.364], [0.571, 7.324, 5.37], [4.574, 1.642, 6.188], [4.758, 7.742, 8.209], [4.265, 0.827, 13.392], [9.871, 1.584, 10.05], [6.158, 0.622, 10.052], [3.282, 1.369, 12.209], [0.358, 5.767, 5.809], [1.16, 7.82, 14.529], [2.054, 1.539, 9.865], [5.62, 6.753, 7.272], [9.351, 6.058, 8.335], [1.59, 5.591, 9.882], [6.878, 5.55, 10.708], [4.083, 9.208, 5.794], [4.249, 5.271, 10.02], [1.774, 6.374, 13.999], [9.804, 0.37, 7.028], [9.742, 7.375, 9.244], [4.896, 7.964, 5.07], [0.142, 5.61, 7.43], [4.504, 1.344, 7.793], [8.171, 0.778, 11.876], [9.453, 8.304, 13.073], [0.369, 1.413, 7.733], [4.37, 0.25, 5.37], [5.283, 5.44, 11.262], [9.456, 5.36, 5.074], [0.742, 9.81, 9.796], [3.315, 7.041, 8.375], [10.074, 8.314, 14.499], [6.669, 0.243, 11.545], [8.207, 6.273, 7.221], [3.06, 4.377, 6.129], [7.349, 2.369, 6.818], [4.311, 6.191, 16.433], [9.855, 4.488, 23.74], [6.358, 7.294, 23.795], [8.023, 9.832, 19.609], [1.108, 8.446, 23.364], [9.857, 9.737, 23.741], [8.105, 3.195, 23.369], [6.754, 8.267, 19.807], [1.107, 6.976, 21.974], [1.105, 4.451, 21.782], [2.855, 4.488, 23.736], [9.316, 7.24, 15.568], [10.115, 2.79, 12.342], [2.857, 0.612, 22.266], [2.384, 8.463, 19.667], [8.109, 8.444, 23.369], [6.354, 2.045, 23.796], [6.356, 0.608, 22.271], [1.106, 3.196, 23.364], [8.104, 1.724, 21.982], [8.057, 4.942, 14.952], [2.857, 5.862, 22.266], [7.918, 6.546, 19.472], [4.615, 9.701, 21.783], [0.899, -0.41, 17.716], [2.858, 7.298, 23.791], [4.612, 4.452, 21.784], [4.607, 3.195, 23.366], [2.812, 0.762, 20.064], [4.032, 1.712, 17.362], [1.074, 6.826, 19.566], [8.107, 6.975, 21.98], [5.226, 4.15, 15.875], [8.184, 7.663, 17.8], [8.106, 4.448, 21.786], [0.926, 4.999, 11.691], [7.609, 6.225, 16.31], [4.365, 8.152, 19.038], [4.609, 6.976, 21.978], [9.854, 0.609, 22.269], [5.944, 6.913, 15.576], [9.801, 2.596, 17.73], [10.159, 8.501, 19.5], [3.008, 6.043, 14.959], [8.106, 9.699, 21.786], [10.096, 1.026, 16.671], [6.356, 4.486, 23.743], [9.786, 0.524, 20.174], [7.944, 5.124, 17.99], [3.516, 4.55, 17.685], [1.105, 9.701, 21.782], [1.092, -0.374, 19.689], [9.86, 7.297, 23.792], [4.607, 4.814, 19.498], [4.61, 8.446, 23.367], [1.104, 1.724, 21.975], [9.949, 8.457, 17.318], [0.635, 6.797, 17.678], [6.411, 5.491, 20.25], [9.793, 5.939, 20.132], [6.358, 5.859, 22.27], [4.607, 1.726, 21.976], [9.856, 5.86, 22.268], [6.357, 9.736, 23.745], [2.858, 9.738, 23.734], [5.791, 0.908, 12.753], [2.855, 2.048, 23.79], [5.402, 3.03, 19.302], [4.639, 1.18, 19.264], [2.89, 5.874, 20.079], [9.857, 2.047, 23.793], [8.719, -0.228, 17.768], [9.598, 2.091, 14.944], [10.203, 4.43, 16.102], [1.417, 1.343, 15.775], [0.756, 1.956, 13.899], [6.585, 0.691, 20.024], [0.753, 5.112, 13.916], [1.951, 9.169, 12.132], [3.658, 3.125, 16.142], [3.699, 9.952, 13.927], [9.356, 5.398, 11.652], [8.127, 3.041, 19.51], [6.624, 3.198, 13.952], [4.45, 1.893, 14.648], [3.523, 7.847, 17.264], [4.806, 9.905, 18.375], [5.252, 6.404, 18.338], [3.08, -0.472, 16.215], [7.591, 6.926, 12.9]]}, "run_times": ["melt and quench of 2 cells with the learned potential PET-MAD, 64 runs (162 atoms): 2,706 to 5,179 s each on 4 vCPUs (AMD EPYC, Intel Xeon).", "r²SCAN relaxation, 128 runs (162 atoms): 121 to 1,333 s each on 16 vCPUs (AMD EPYC, Intel Xeon).", "HSE06 single point, 4 runs (162 atoms): 609 to 1,243 s each on 16 vCPUs (AMD EPYC, Intel Xeon)."]}